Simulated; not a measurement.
{"formula": "LiEuPd2As2", "space_group": "P-3m1", "property": "relaxed structure and formation energy", "method": {"name": "r²SCAN", "program": "dft", "known_error": "On compounds other than oxides and halides in our tests, it missed measured formation enthalpies by 0.06 eV per atom and volumes by 1.6% on average. Its competing phases and elements may have used any of our builds. Put on one zero, their energies agreed within 0.13 meV per atom in nine of ten, but about one magnetic run in fifty ended in another state."}, "notes": ["A learned potential took the relaxation's first steps, and DFT finished it. No distortion of lower symmetry was looked for, except any that an order of spins or orbitals brings, so the crystal may be unstable against one.", "The hull is built from a list of measured and predicted phases of these elements, in the same method. Most of those were relaxed by a learned potential and then loosely by DFT, which in a few left the potential's cell as it was.", "In our tests the cohesive energies of 22 transition metals missed by 0.4 eV per atom on average, and a compound carries its elements' errors in proportion.", "The states at the Fermi level are averaged over about 0.1 eV.", "Our list of phases has no other structure of this formula, so none was compared.", "r²SCAN puts Eu's filled 4f levels too high, which narrows the gap of a compound of divalent Eu or closes it, and its volume can be 5% too small. It also binds trivalent Eu too weakly, by about 0.6 eV for each Eu atom beyond its usual error, in our test against measurement.", "r²SCAN can choose the wrong magnetic order in a metal."], "values": {"formation_energy_eV_per_atom": -0.904, "energy_above_hull_meV_per_atom": 0, "cohesive_energy_eV_per_atom": 3.85, "band_gap_eV": 0.0, "states_at_fermi_level_per_eV_per_atom": 0.56, "unenhanced_sommerfeld_coefficient_mJ_per_K2_per_mol_of_atoms": 1.32, "density_g_per_cm3": 7.91, "volume_Å3_per_atom": 18.24, "magnetic_order": "antiferromagnetic", "kind_of_order_is_decided_in_this_method": true, "net_moment_μB_per_formula_unit": 0.0, "dimensions_of_bonding": 3, "is_polar": false, "nearest_neighbours_Å": {"Pd–As": 2.52, "Li–Pd": 2.7, "Eu–As": 3.12}, "neighbours": {"Li": "6 Pd at 2.70 Å, 6 As at 2.92 Å and 2 Eu at 3.44 Å", "Eu": "6 As at 3.12 Å, 6 Pd at 3.42 Å and 2 Li at 3.44 Å [EuAs₆ octahedron, angles 87 to 93°]", "Pd": "4 As (3 at 2.52 and 1 at 2.63 Å), 3 Li at 2.70 Å, 3 Pd at 3.29 Å and 3 Eu at 3.42 Å", "As": "4 Pd (3 at 2.52 and 1 at 2.63 Å), 3 Li at 2.92 Å and 3 Eu at 3.12 Å"}, "lowest_mixture_of_other_formulas": [{"formula": "EuPd3As2", "space_group": "C2/m", "share_of_atoms": 0.5, "formation_energy_eV_per_atom": -0.826, "structure_is_by_analogy": true}, {"formula": "LiEuPdAs2", "space_group": "I-4m2", "share_of_atoms": 0.208, "formation_energy_eV_per_atom": -0.998, "structure_is_by_analogy": true}, {"formula": "Li3As", "space_group": "P6_3/mmc", "share_of_atoms": 0.167, "formation_energy_eV_per_atom": -0.823, "structure_is_from": "the Materials Project"}, {"formula": "EuPdAs", "space_group": "P6_3/mmc", "share_of_atoms": 0.125, "formation_energy_eV_per_atom": -1.154, "structure_is_from": "the Materials Project"}], "energy_above_that_mixture_meV_per_atom": -2}, "structure": {"cell": {"a": 4.285, "c": 6.881}, "sites": [["Li", "1a", 0, 0, 0], ["Eu", "1b", 0, 0, 0.5], ["Pd", "2d", "1/3", "2/3", 0.1577], ["As", "2d", "1/3", "2/3", 0.7754]], "relaxed_in": "r²SCAN", "before_relaxation": {"source": "a calculated one from the Alexandria database", "space_group": "P-3m1", "cell": {"a": 4.316, "c": 6.911}, "sites": [["Li", "1a", 0, 0, 0], ["Eu", "1b", 0, 0, 0.5], ["Pd", "2d", "1/3", "2/3", 0.1563], ["As", "2d", "1/3", "2/3", 0.7736]]}}, "notes_on_the_results": {"notes": ["Through its 6 As, Li shares faces with 2 Eu and 6 Pd, edges with 6 Li, and corners with 12 Eu and 6 Pd. Through its 6 As, Eu shares faces with 2 Li, edges with 6 Eu and 6 Pd, and corners with 12 Li and 12 Pd. Through its 4 As, Pd shares faces with 3 Li, edges with 3 Eu and 3 Pd, and corners with 3 Li, 6 Eu and 6 Pd (Pd–As–Pd 117°).", "The formation energy is relative to bcc Li, distorted bcc Eu (antiferromagnetic in r²SCAN), fcc Pd (ferromagnetic in r²SCAN, unlike the real metal; the moments lower that metal by about 10 meV per Pd atom) and black As (not its usual form).", "The relaxed crystal is itself among the listed phases, one from Alexandria."]}, "run_times": {"relaxation_and_ground_state": ["The learned potential PET-OMat, first guess at the structure, which DFT may not use (6 atoms): 8 s on 4 vCPUs (Intel Xeon).", "r²SCAN single point, 6 runs (spin-polarised): from 12 s (6 atoms, 450 k-points, light settings) to 47 s (6 atoms, 1,176 k-points) on 4 vCPUs (Intel Xeon), summing to 2.4 min.", "r²SCAN single point, 5 runs (spin-polarised): from 17 s (12 atoms, 288 k-points, light settings) to 51 s (24 atoms, 144 k-points, light settings) on 16 vCPUs (Intel Xeon), summing to 2.5 min.", "r²SCAN relaxation, 2 runs (spin-polarised): 9 s (6 atoms, 450 k-points, 5 steps) and 25 s (12 atoms, 588 k-points, 3 steps) on 16 vCPUs (Intel Xeon).", "r²SCAN single point with band energies (12 atoms, 588 k-points, bands at 111 k-points, spin-polarised): 40 s on 16 vCPUs (Intel Xeon).", "Together these used 71 vCPU-minutes."]}}